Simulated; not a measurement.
{"formula": "WMo2Te4S2", "space_group": "P3m1", "property": "optical response and colour of a metal", "method": {"name": "r²SCAN+rVV10", "program": "dft", "known_error": "In our tests on 21 metals, its reflectance near 633 nm missed the measured one by 4 percentage points in the median, but by 19 to 28 in copper, TiN and AuAl₂, and in an earlier test by 38 in VN."}, "notes": ["The spectrum is that of independent particles, without local fields or spin–orbit coupling. The free electrons' damping isn't calculated, but taken as 0.1 eV. The transitions between bands are smeared by 0.1 eV, and their lifetimes, which would smooth peaks and dips, are left out.", "A reflectance is a flat surface's at normal incidence, and the colour is that of its mirror reflection in daylight. They and ε are means over polarisations. The film is free-standing and has that mean ε, and the sunlight is AM1.5G. The sphere is far smaller than the wavelength, and a value for a range is a mean over photon energy. The dip is the lowest clear local minimum from 390 to 750 nm, and its place is only rough.", "Local fields would change ε most for light polarised perpendicular to its layers."], "caution": "Some of these results are doubtful; see the notes after them.", "values": {"unscreened_plasma_energy_of_free_electrons_eV": null, "polarisation_of_plasmon_and_onset": "none, as they are those of the mean ε", "lowest_plasmon_eV": null, "interband_onset_eV": 1.25, "reflectance_percent": {"450 nm": 41, "550 nm": 37, "633 nm": 44, "650 nm": 44}, "permittivity_at_633_nm": {"ε1": 15, "ε2": 15}, "dip_in_reflectance": {"wavelength_nm": 530, "reflectance_percent": 37}, "interband_ε2": {"0.5 eV": 0.02, "0.75 eV": 0.02, "1 eV": 0.5, "1.25 eV": 1.0, "1.5 eV": 7.7, "2 eV": 15, "3 eV": 14, "5 eV": 14}, "colour_CIELAB": {"L*": 69, "a*": 7, "b*": -2, "C*": 7}, "sunlight_absorbed_by_an_opaque_piece_percent": 59, "daylight_through_a_10_nm_film_percent": 35, "width_of_hyperbolic_range_eV": 0.0, "absorption_of_a_small_sphere_in_water_um2_per_um3": {"400 to 700 nm": 6.5, "700 to 1350 nm": 0.9}, "mean_interband_ε2_from_800_to_2500_nm": 1.6}, "structure": {"cell": {"a": 3.396, "c": 21.187}, "sites": [["W", "1a", 0, 0, 0], ["Mo", "1a", 0, 0, 0.3441], ["Mo", "1b", "1/3", "2/3", 0.686], ["Te", "1a", 0, 0, 0.5986], ["Te", "1a", 0, 0, 0.7734], ["Te", "1b", "1/3", "2/3", 0.2567], ["Te", "1b", "1/3", "2/3", 0.4315], ["S", "1b", "1/3", "2/3", 0.0704], ["S", "1b", "1/3", "2/3", 0.9295]], "relaxed_in": "r²SCAN+rVV10", "starting_structure": "a calculated one from the Alexandria database"}, "ground_state": {"method": "r²SCAN+rVV10", "program": "dft", "energy_above_hull_meV_per_atom": 92, "magnetic_order": "none"}, "notes_on_the_results": {"notes": ["In this method it is a semimetal, whose few free carriers depend on how the Fermi level is smeared. Their plasma energy comes out about 0.5 eV (0.7 across c and 0.0 along c), which is too rough to count as a value, and the plasmon gets none either.", "Up to 8 eV, the mean ε₂ of the transitions between bands has local peaks of 15 at 2.0 eV, 16 at 3.7 eV and 6.5 at 7.1 eV. It first reaches 1 at 1.25 eV.", "At 633 nm, by axis, ε is 15 + 21i across c and 14 + 3.0i along c. Depending on the polarisation, it reflects 50% across c and 34% along c, a contrast of 16 points.", "Between 0.5 and 5 eV, a small sphere of it in water absorbs with its most prominent peak at 2.22 eV, where its cross-section for each volume is 7.7 μm² per μm³ and ε is 8.3 + 13i for the polarisation that absorbs most. By 5 eV that cross-section has risen further, to 36. The sphere's plasmon needs ε₁ near −3.5 and a small ε₂.", "From 5.55 eV to 7.37 eV, ε₁ is negative for one polarisation and positive for another, and that is the widest of several such stretches. But to count as hyperbolic it has to be larger in size than ε₂ in both, and no such range is 0.05 eV wide. Within that stretch it comes nearest at 6.42 eV, where ε is −2.9 + 4.0i across c and 4.5 + 6.2i along c.", "The remaining notes are on the crystal's structure and ground state.", "The ground state's bands, in r²SCAN+rVV10, touch or overlap only slightly, and that functional can close a real gap."]}, "run_times": {"this_property": ["r²SCAN+rVV10 single point with independent-particle optics (9 atoms, 338 k-points, 134 bands, k·p interpolation between the k-points): 2.0 min on 4 vCPUs (AMD EPYC)."]}}